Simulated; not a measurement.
{"formula": "Mg6GeO8", "space_group": "Fm-3m", "property": "point defect", "of": {"defect": "Li on Mg's site"}, "method": {"name": "HSE06 supercell at one k-point, with the atoms held where r²SCAN left them after a search in PBEsol, and corrected for its size", "program": "VASP 6.6.1, with our DFT code for the band gap and the permittivities, and pydefect 0.10.1 for the correction", "known_error": "Only two deep acceptors' levels were checked, which were 0.06 and 0.13 eV deeper than measured; it binds localised holes less deeply than our study in r²SCAN, by up to 2 eV in the widest gaps."}, "notes": ["Charges from +1 to −1 were calculated, in a supercell of 90 atoms whose images lie 10.3 Å apart. There, at one mean-value k-point, away from Γ, VASP relaxed seven defect structures with PBEsol, and then, with r²SCAN, the best at each charge that the defect held. A relaxation stops, often at its first step in the second functional, once it is predicted to gain under 4 meV more in the first or 8 meV in the second, and that gain is counted. One that runs out of steps may have up to 50 meV left. The size correction (after Kumagai and Oba) uses a static permittivity of 8.7.", "Only the nearest neighbours are listed, so longer bonds may be left out.", "The remaining notes are on the crystal's structure and ground state.", "The gap in r²SCAN is typically 20 to 30% too narrow, by our tests."], "caution": "Some of these results are doubtful; see the notes after them.", "values": {"host_band_gap_eV": 6.18, "stable_charges": [0, -1], "further_charges_may_be_stable": true, "transition_levels": [{"charges": "0/-1", "above_valence_band_eV": 0.86, "below_conduction_band_eV": 5.33}]}, "structure": {"cell": {"a": 8.386}, "sites": [["Mg", "24d", 0, 0.25, 0.25], ["Ge", "4a", 0, 0, 0], ["O", "8c", 0.25, 0.25, 0.25], ["O", "24e", 0.2274, 0, 0]], "relaxed_in": "r²SCAN", "starting_structure": "a calculated one from the Alexandria database"}, "ground_state": {"method": "r²SCAN", "program": "our DFT code", "energy_above_hull_meV_per_atom": 11, "magnetic_order": "none"}, "notes_on_the_results": {"notes": ["VASP then ran HSE06 on two of the defect's structures and on the perfect cell, with the atoms held. Those are the states that were stable in r²SCAN or might become so, and the hybrid hasn't tested any other charge. The valence-band top is the perfect cell's highest level, moved by r²SCAN's step from its k-point to the true top, and the gap of 6.2 eV is HSE06's by our DFT code.", "As the Fermi level rises through the gap, the defect's charge goes from 0 to −1. (0/−1) lies 0.86 eV above the valence-band top and 5.33 eV below the conduction-band bottom. No positive state was found to be stable in the gap (but no starting structure put a second hole into the first one's distortion).", "Counting from the valence-band top, the study from r²SCAN's energies, in the same gap, has (0/−1) at 1.67 eV. That study's energy at a charge of 0 isn't plain r²SCAN's, whose self-interaction tends to spread a carrier. The trapped hole's energy is taken from its orbital, as calculated in the same structure without that carrier.", "At a charge of −1, it has 6 O at 2.13 to 2.18 Å, where Mg had 6 O at 2.10 Å. At a charge of 0, with one unpaired electron and 87% of the atoms' spin on two O, it has 5 O at 1.99 to 2.18 Å, where Mg had 6 O at 2.10 Å (of which 1 O is now 2.45 Å away).", "With self-interaction taken out, the study in r²SCAN traps a hole 1.67 eV from the valence-band top, at a charge of 0. Methods can differ by half an eV or more on such a carrier, even on one structure.", "HSE06 often makes so wide a gap too narrow, by a few tenths of an eV or, in the widest, by over 2 eV, so levels may lie further from one edge or both than is given, and one just inside the true gap may be missed."]}, "run_times": {"this_property": ["Our DFT code, r²SCAN single point (15 atoms, 4×4×4 k-mesh): 4 s on 4 vCPUs (AMD EPYC).", "Our DFT code, HSE06 single point with band energies (15 atoms, 4×4×4 k-mesh, bands at 1 k-point): 19 s on 16 vCPUs (AMD EPYC).", "Our DFT code, r²SCAN single point with band energies (15 atoms, 5×5×5 k-mesh, bands at 4 k-points): 4 s on 4 vCPUs (AMD EPYC).", "Our DFT code, r²SCAN DFPT Γ-point phonons, permittivity and Born charges with their ground state (15 atoms, 4×4×4 k-mesh, further k-points of its own for the field's response): 16 s on 16 vCPUs (AMD EPYC).", "pydefect, finite-size charge corrections, 14 runs: 2 to 4 s each on 4 vCPUs, summing to 40 s.", "Its runs, timed or not, include those on the perfect crystal, and the semilocal search for the defect's structures."]}}